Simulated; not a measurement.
{"series": "Crystals of M(C6H6)2 (C6H6 is c1ccccc1)", "what_changes": "the metal M, or the crystal's form", "about": "These values are gathered from the members' own records, and the series may have further members that aren't given here. A pair of members is compared in the methods that have both. The methods disagree on it if two put it in opposite orders, each by more than any stated margin, and it's otherwise too close to tell if one is within that margin. Signs are counted likewise. A percentage is null where the mean size is within the margin. Agreement between methods doesn't show that they're right.", "quantities": [{"quantity": "the static energy of sublimation, in kJ/mol", "methods_and_checks": ["Plane-wave PAW DFT in VASP 6.6.1, at 520 eV, without spin–orbit coupling. rev-vdW-DF2 relaxed the crystal, with its cell and in its starting symmetry unless a mode at Γ proved clearly unstable, and the free molecule. r²SCAN-D4, r²SCAN+rVV10 and, in all but the dearest crystals, PBE0-D4 are single points on those structures. The compound is taken to stay this crystal and to evaporate whole: melting, other crystal forms, the loss of a ligand and decomposition weren't calculated, so a value doesn't show that it can be sublimed. In a check against measurements, rev-vdW-DF2 met our marks for enthalpies and temperatures, but missed our mark for changes between like compounds. They're mostly halides, carbonyls, cyclopentadienyls and β-diketonates, with no amide or alkoxide. Some vibrations, single points and gases' shapes were redone after its first scores. On 69 measured crystals the enthalpy's mean error was 13% in rev-vdW-DF2, 13% in r²SCAN-D4, 19% in r²SCAN+rVV10 and 11% in PBE0-D4, with biases of +8%, +3%, +17% and +3%. Part of that is the measurements', as two of one compound differ by 13% on average, in the 39 that have several. In rev-vdW-DF2 the change between 92 like pairs was off by 14 kJ/mol (81% of its mean size), with the right sign in 40 of the 53 changes of 10 kJ/mol or more. On 29, the kelvins at which a measured pressure is reached were off by 8%, 12%, 8% and 12%, in that order of methods, and the pressures by a mean 1.0, 1.6, 1.0 and 1.7 powers of ten. For the 16 metal-organics, hypothetical packings included, log10 of the calculated pressure over the measured one averaged +1.2, +1.9, +0.1 and +2.4, and 9 M(acac)3's entropies of sublimation were 12 to 20% too high, which r²SCAN+rVV10's high enthalpies offset. Hypothetical packings were off by 24% in 25 enthalpies and 15% in 6 temperatures, in rev-vdW-DF2. The worst temperature, ZrBr4's, was off by -44%."], "members": [{"member": "Cr(C6H6)2 in Pa-3, COD 1505734", "rev-vdW-DF2": 94.2, "r²SCAN-D4": 87.3, "r²SCAN+rVV10": 101.0, "PBE0-D4": 83.5}, {"member": "Mo(C6H6)2 in Pa-3, hypothetical, packed as its analogue in COD 1505734", "note": "The crystal wasn't fully relaxed, and has a force of 0.02 eV/Å.", "rev-vdW-DF2": 98.5, "r²SCAN-D4": 90.2, "r²SCAN+rVV10": 105.2, "PBE0-D4": 85.5}, {"member": "W(C6H6)2 in Pa-3, hypothetical, packed as its analogue in COD 1505734", "note": "The crystal wasn't fully relaxed, and has a force of 0.02 eV/Å.", "rev-vdW-DF2": 101.2, "r²SCAN-D4": 92.9, "r²SCAN+rVV10": 108.1, "PBE0-D4": 89.8}], "agreement": {"margin": 2.0, "all methods": {"on_each_member's_sign": {"agree": 3, "disagree": 0}, "on_each_pair's_order": {"agree": 2, "disagree": 0, "too_close_to_tell": 1}}, "r²SCAN-D4 against rev-vdW-DF2": {"on_each_member's_sign": {"agree": 3, "disagree": 0}, "on_each_pair's_order": {"agree": 3, "disagree": 0}, "mean_difference": -7.83, "mean_absolute_difference_as_percent_of_the_mean_size": 8.0, "mean_absolute_difference_in_changes_between_members_as_percent_of_their_mean_size": 20.0}, "r²SCAN+rVV10 against rev-vdW-DF2": {"on_each_member's_sign": {"agree": 3, "disagree": 0}, "on_each_pair's_order": {"agree": 3, "disagree": 0}, "mean_difference": 6.8, "mean_absolute_difference_as_percent_of_the_mean_size": 6.9, "mean_absolute_difference_in_changes_between_members_as_percent_of_their_mean_size": 2.9}, "PBE0-D4 against rev-vdW-DF2": {"on_each_member's_sign": {"agree": 3, "disagree": 0}, "on_each_pair's_order": {"agree": 2, "disagree": 0, "too_close_to_tell": 1}, "mean_difference": -11.7, "mean_absolute_difference_as_percent_of_the_mean_size": 11.9, "mean_absolute_difference_in_changes_between_members_as_percent_of_their_mean_size": 32.9}}}, {"quantity": "the temperature at which the crystal's vapour pressure is 133 Pa, in K", "methods_and_checks": ["Plane-wave PAW DFT in VASP 6.6.1, at 520 eV, without spin–orbit coupling. rev-vdW-DF2 relaxed the crystal, with its cell and in its starting symmetry unless a mode at Γ proved clearly unstable, and the free molecule. r²SCAN-D4, r²SCAN+rVV10 and, in all but the dearest crystals, PBE0-D4 are single points on those structures. The compound is taken to stay this crystal and to evaporate whole: melting, other crystal forms, the loss of a ligand and decomposition weren't calculated, so a value doesn't show that it can be sublimed. Every method shares rev-vdW-DF2's harmonic vibrations. The crystal has no thermal expansion or disorder, which overstates the entropy of sublimation and the pressure. The gas is ideal, with one conformer and any mirror image. Above its melting point the real pressure is the liquid's, which is lower. In a check against measurements, rev-vdW-DF2 met our marks for enthalpies and temperatures, but missed our mark for changes between like compounds. They're mostly halides, carbonyls, cyclopentadienyls and β-diketonates, with no amide or alkoxide. Some vibrations, single points and gases' shapes were redone after its first scores. On 69 measured crystals the enthalpy's mean error was 13% in rev-vdW-DF2, 13% in r²SCAN-D4, 19% in r²SCAN+rVV10 and 11% in PBE0-D4, with biases of +8%, +3%, +17% and +3%. Part of that is the measurements', as two of one compound differ by 13% on average, in the 39 that have several. In rev-vdW-DF2 the change between 92 like pairs was off by 14 kJ/mol (81% of its mean size), with the right sign in 40 of the 53 changes of 10 kJ/mol or more. On 29, the kelvins at which a measured pressure is reached were off by 8%, 12%, 8% and 12%, in that order of methods, and the pressures by a mean 1.0, 1.6, 1.0 and 1.7 powers of ten. For the 16 metal-organics, hypothetical packings included, log10 of the calculated pressure over the measured one averaged +1.2, +1.9, +0.1 and +2.4, and 9 M(acac)3's entropies of sublimation were 12 to 20% too high, which r²SCAN+rVV10's high enthalpies offset. Hypothetical packings were off by 24% in 25 enthalpies and 15% in 6 temperatures, in rev-vdW-DF2. The worst temperature, ZrBr4's, was off by -44%."], "members": [{"member": "Cr(C6H6)2 in Pa-3, COD 1505734", "rev-vdW-DF2": 399.0, "r²SCAN-D4": 368.0, "r²SCAN+rVV10": 430.0, "PBE0-D4": 351.0}, {"member": "Mo(C6H6)2 in Pa-3, hypothetical, packed as its analogue in COD 1505734", "note": "The crystal wasn't fully relaxed, and has a force of 0.02 eV/Å.", "rev-vdW-DF2": 407.0, "r²SCAN-D4": 370.0, "r²SCAN+rVV10": 437.0, "PBE0-D4": 350.0}, {"member": "W(C6H6)2 in Pa-3, hypothetical, packed as its analogue in COD 1505734", "note": "The crystal wasn't fully relaxed, and has a force of 0.02 eV/Å.", "rev-vdW-DF2": 419.0, "r²SCAN-D4": 382.0, "r²SCAN+rVV10": 449.0, "PBE0-D4": 368.0}], "agreement": {"margin": 5.0, "all methods": {"on_each_member's_sign": {"agree": 3, "disagree": 0}, "on_each_pair's_order": {"agree": 2, "disagree": 0, "too_close_to_tell": 1}}, "r²SCAN-D4 against rev-vdW-DF2": {"on_each_member's_sign": {"agree": 3, "disagree": 0}, "on_each_pair's_order": {"agree": 2, "disagree": 0, "too_close_to_tell": 1}, "mean_difference": -35.0, "mean_absolute_difference_as_percent_of_the_mean_size": 8.6, "mean_absolute_difference_in_changes_between_members_as_percent_of_their_mean_size": 30.0}, "r²SCAN+rVV10 against rev-vdW-DF2": {"on_each_member's_sign": {"agree": 3, "disagree": 0}, "on_each_pair's_order": {"agree": 3, "disagree": 0}, "mean_difference": 30.3, "mean_absolute_difference_as_percent_of_the_mean_size": 7.4, "mean_absolute_difference_in_changes_between_members_as_percent_of_their_mean_size": 5.0}, "PBE0-D4 against rev-vdW-DF2": {"on_each_member's_sign": {"agree": 3, "disagree": 0}, "on_each_pair's_order": {"agree": 2, "disagree": 0, "too_close_to_tell": 1}, "mean_difference": -52.0, "mean_absolute_difference_as_percent_of_the_mean_size": 12.7, "mean_absolute_difference_in_changes_between_members_as_percent_of_their_mean_size": 45.0}}}]}